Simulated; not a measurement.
{"formula": "In2GeS", "space_group": "I-42d", "property": "orbital make-up of the electronic states", "method": {"name": "r²SCAN+rVV10, with Löwdin's projections of the states", "program": "our DFT code", "known_error": "In our tests on 61 crystals, our DFT code and VASP agreed within 0.05 eV on a centre and 1 point on a share nine times in ten, but another choice of orbitals often changes a share by 10 to 60% of itself, and typically moves a centre by 0.1 eV, or by 0.3 for an early metal's d and 0.7 for a metal's p."}, "notes": ["Our DFT code projects the states on free atoms' orbitals, made orthogonal by Löwdin's method, and our own script averages over energy, so counts and shares are approximate.", "A shell's centre is the mean energy of the middle 80% of its filled states, over all its element's atoms, and its marks are the means around their 10% and 90% points. Its count includes its share of the bonds, so a formally empty shell has one too.", "Energies are from the valence-band top, and states are counted down to −17 eV. A shell may have gaps between its marks, so its centre is a mean and needn't be a level. Weight in a distant band can pull a mark far out, and the centre too.", "The shares of the highest filled and the lowest empty state are means over any states that are degenerate with them. Those within 0.3 eV can differ, since a flatter band nearby can outweigh that state.", "The rest of the states lies in shells that aren't named, such as most elements' outer s, or in no orbital, as between the atoms.", "These states are calculated without spin–orbit coupling, which would split In 5p."], "caution": "Some of these results are doubtful; see the notes after them.", "structure": {"cell": {"a": 5.979, "c": 12.264}, "sites": [["In", "8d", 0.2425, 0.25, 0.125], ["Ge", "4a", 0, 0, 0], ["S", "4b", 0, 0, 0.5]], "relaxed_in": "r²SCAN+rVV10", "starting_structure": "a calculated one from the Alexandria database"}, "values": {"filled_shells": {"In 5s": {"electrons_per_atom": 1.1, "centre_eV": -5.4, "lower_mark_eV": -9.7, "upper_mark_eV": -1.7}, "In 5p": {"electrons_per_atom": 1.6, "centre_eV": null, "lower_mark_eV": null, "upper_mark_eV": -0.5}, "Ge 4s": {"electrons_per_atom": 1.3, "centre_eV": -8.04, "lower_mark_eV": -9.6, "upper_mark_eV": -4.0}, "Ge 4p": {"electrons_per_atom": 3.1, "centre_eV": -1.89, "lower_mark_eV": -5.6, "upper_mark_eV": -0.3}, "S 3p": {"electrons_per_atom": 4.6, "centre_eV": -3.54, "lower_mark_eV": -5.6, "upper_mark_eV": -1.4}}, "shares_within_0.3_eV_of_the_valence_band_top_percent": {"Ge 4p": 53, "In 5p": 27, "S 3p": 15, "In 5s": 3, "the rest": 2}, "shares_within_0.3_eV_of_the_conduction_band_bottom_percent": {"In 5s": 47, "Ge 4s": 16, "In 5p": 12, "Ge 4p": 6, "S 3p": 5, "the rest": 14}, "shares_of_the_highest_filled_state_percent": {"Ge 4p": 46, "In 5p": 27, "S 3p": 24, "the rest": 2}, "shares_of_the_lowest_empty_state_percent": {"In 5s": 55, "Ge 4s": 19, "In 5p": 11, "the rest": 16}}, "ground_state": {"method": "r²SCAN+rVV10", "program": "our DFT code", "energy_above_hull_meV_per_atom": 33, "magnetic_order": "none"}, "notes_on_the_results": {"notes": ["Part of In 5p lies far down, among the s bands, which pull its lower mark down to −11.1 eV, and can pull its centre too, which comes out at −3.83 eV, so neither is given as a value.", "At the conduction-band bottom the band is so light that few k-points lie near it, so the shares within 0.3 eV of it may be off by 10 points.", "The remaining notes are on the crystal's structure and ground state.", "In r²SCAN+rVV10, a gap as narrow as this crystal's is often half the real one, or less."]}, "run_times": {"this_property": ["Our DFT code, r²SCAN+rVV10 single point with density of states (8 atoms, 6×6×6 k-mesh, 11×11×11 k-mesh for the density of states): 25 s on 16 vCPUs (AMD EPYC)."]}}